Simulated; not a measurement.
{"formula": "CaZn2(AsO4)2·4H2O", "space_group": "Pc", "property": "orbital make-up of the electronic states", "method": {"name": "r²SCAN, with Löwdin's projections of the states", "program": "our DFT code", "known_error": "In our tests on 61 crystals, our DFT code and VASP agreed within 0.05 eV on a centre and 1 point on a share nine times in ten, but another choice of orbitals often changes a share by 10 to 60% of itself, and typically moves a centre by 0.1 eV, or by 0.3 for an early metal's d and 0.7 for a metal's p."}, "notes": ["Our DFT code projects the states on free atoms' orbitals, made orthogonal by Löwdin's method, and our own script averages over energy, so counts and shares are approximate.", "A shell's centre is the mean energy of the middle 80% of its filled states, over all its element's atoms, and its marks are the means around their 10% and 90% points. Its count includes its share of the bonds, so a formally empty shell has one too.", "What a shell has below the lowest energy that is counted, as in the 2s bands of N, O and F, is left out, so its count can be short.", "In our tests against measurement (in arXiv:1505.05245 and arXiv:2007.11150), r²SCAN put the d states of Zn and Cd 1.6 to 3.2 eV too high.", "Energies are from the valence-band top, and states are counted down to −12 eV, or −17 for Zn 3d and As 4s. A shell may have gaps between its marks, so its centre is a mean and needn't be a level. Weight in a distant band can pull a mark far out, and the centre too.", "The shares of the highest filled and the lowest empty state are means over any states that are degenerate with them. Those within 0.3 eV can differ, since a flatter band nearby can outweigh that state.", "The empty d shell of Ca is projected on for the shares, and not for the counts.", "The d shell of Ca is wide enough to take in part of the neighbours' states, so its weight in the filled states can be too high.", "The remaining notes are on the crystal's structure and ground state.", "The gap in r²SCAN is typically 20 to 30% too narrow, by our tests."], "caution": "Some of these results are doubtful; see the notes after them.", "values": {"filled_shells": {"Zn 3d": {"electrons_per_atom": 9.9, "centre_eV": -3.71, "lower_mark_eV": -5.1, "upper_mark_eV": -1.5}, "H 1s": {"electrons_per_atom": 0.4, "centre_eV": -6.37, "lower_mark_eV": -7.2, "upper_mark_eV": -3.7}, "As 4s": {"electrons_per_atom": 0.5, "centre_eV": -8.3, "lower_mark_eV": -8.5, "upper_mark_eV": -6.2}, "As 4p": {"electrons_per_atom": 1.2, "centre_eV": -4.31, "lower_mark_eV": -5.7, "upper_mark_eV": -1.9}, "O 2p": {"electrons_per_atom": 5.1, "centre_eV": -2.49, "lower_mark_eV": -6.4, "upper_mark_eV": -0.4}}, "shares_within_0.3_eV_of_the_valence_band_top_percent": {"O 2p": 89, "Zn 3d": 10, "the rest": 1}, "shares_within_0.3_eV_of_the_conduction_band_bottom_percent": {"O 2p": 15, "As 4s": 15, "H 1s": 6, "As 4p": 1, "the rest": 63}, "shares_of_the_highest_filled_state_percent": {"O 2p": 89, "Zn 3d": 9, "the rest": 1}, "shares_of_the_lowest_empty_state_percent": {"As 4s": 14, "O 2p": 12, "H 1s": 7, "the rest": 66}}, "structure": {"cell": {"a": 9.365, "b": 5.315, "c": 10.909, "beta": 92.15}, "sites": [["Ca", "2a", 0.0044, 0.2321, 0.0024], ["Zn", "2a", 0.4931, 0.0442, 0.8933], ["Zn", "2a", 0.4977, 0.4506, 0.5943], ["H", "2a", 0.0453, 0.4344, 0.7249], ["H", "2a", 0.0418, 0.2366, 0.3568], ["H", "2a", 0.1999, 0.1529, 0.6188], ["H", "2a", 0.2515, 0.0843, 0.182], ["H", "2a", 0.7469, 0.3671, 0.8484], ["H", "2a", 0.8232, 0.3775, 0.3848], ["H", "2a", 0.9334, 0.2962, 0.6371], ["H", "2a", 0.9421, 0.0648, 0.2714], ["As", "2a", 0.3099, 0.4752, 0.3335], ["As", "2a", 0.6786, 0.0296, 0.1551], ["O", "2a", 0.1391, 0.4787, 0.8693], ["O", "2a", 0.1915, 0.0288, 0.1117], ["O", "2a", 0.3364, 0.3911, 0.6966], ["O", "2a", 0.3403, 0.1626, 0.3274], ["O", "2a", 0.4246, 0.3864, 0.94], ["O", "2a", 0.572, 0.1163, 0.5433], ["O", "2a", 0.6368, 0.333, 0.1699], ["O", "2a", 0.6432, 0.1296, 0.7844], ["O", "2a", 0.8122, 0.4486, 0.9087], ["O", "2a", 0.8521, 0.0047, 0.6263], ["O", "2a", 0.9729, 0.0968, 0.3571], ["O", "2a", 1.0001, 0.439, 0.6425]], "relaxed_in": "r²SCAN", "starting_structure": "a measured one from the Crystallography Open Database"}, "ground_state": {"method": "r²SCAN", "program": "our DFT code", "energy_above_hull_meV_per_atom": 11, "magnetic_order": "none"}, "notes_on_the_results": {"notes": ["The rest of the states lies in shells that aren't named, such as most elements' outer s, or in no orbital, as between the atoms. At the conduction-band bottom it is so large that the named shells are a poor description. Most metals' empty p shells aren't projected on, so their neighbours' counts and shares take in part of that weight."]}, "run_times": {"this_property": ["Our DFT code, r²SCAN single point with density of states, 2 runs (50 atoms, 45 k-points, 330-point k-mesh for the density of states): 2.3 to 2.6 min each on 16 vCPUs (AMD EPYC).", "Of these, the runs added for the analysis of the shells (methods run: r²SCAN) used 36 vCPU-minutes.", "Of these, the runs added for the analysis of the band edges (methods run: r²SCAN) used 42 vCPU-minutes.", "A calculation may also rest on runs that weren't added for it."]}}